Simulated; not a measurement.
{"material": "amorphous SiO₂/largely crystalline HfO₂ with an oxide layer of 50% In and 50% Nb, at 10.9×10¹⁴ cations/cm²", "family": "thinner and thicker dipole layers between amorphous silica and largely crystalline hafnia", "design": {"dopant": "Nb", "codopant": "In", "share": 50, "cations": 12}, "added_cations_1e14_per_cm2": {"In": 5.44, "Nb": 5.44}, "method": "Learned potentials made this structure. NEP89 quenched the two films, and PET-MAD relaxed them, and then, with every mass set to 25 u, melted the middle of the stack at 5000 K, held it at 3200 K for 4.5 ps, cooled it to 1400 K in 9 ps and then to 100 K, and relaxed it. r²SCAN at 500 eV (PAW, Γ point, dipole correction) then relaxed it for up to 12 steps, towards 0.12 eV/Å. Atoms tagged 0 stayed where the potentials put them, and those tagged 2 moved as one body. The undoped stacks' and crystalline oxides' values were calculated beforehand in the DFT code, with the same PAW files. A threshold shift is the vacuum step of a blank, which is the same stack with a layer of HfO₂, less this stack's. The blank's layer has as many cations as this one. What HSE06 adds to the blank is taken from a blank with eight. No cell was tested for whether bonds still join the silica to the hafnia.", "check_against_measurements": "At this dose the method failed its check. With La, Al and Y, mean shifts from the blank were 0.37 V off, where predicting no shift gives 0.29, though the three came out in the measured order. From the stack with no layer, which wasn't the check's zero, they were 0.20 V off. The measured values were interpolated or scaled from other doses, and the other elements and quantities are unchecked at this one. No measured shift was compared for In. No measured shift was compared for Nb.", "limits": "There is no silicon channel, gate metal or fixed charge, and the layer was put at the interface by hand. The potentials have no explicit long-range electrostatics. PET-MAD's energies favour large dipoles more than r²SCAN's do, so it probably exaggerates differences between layers. The slab's free faces can set its gap. The melt's height is fixed by an assumed volume for each oxide, which the added thickness mostly repeats.", "note": "This is one small glass. Its step scatters from glass to glass by 0.6 to 1.2 V, depending on the layer, so only the mean of many is a prediction. A state's shares are as the DFT code divides it among the atoms, and another division would give other shares.", "zero_of_the_shifts": "The blank only adds HfO₂ to HfO₂, which should shift nothing, yet its vacuum step lies 0.41 ± 0.05 V from that of the stack with no layer, for an unknown cause. So the zero of these shifts is unsure by about that much, and those from the blank were mostly more negative than the measured ones. This layer's mean shift is negative from the blank and positive from the stack with no layer, so the calculation doesn't show which way it moves a threshold.", "threshold_shift_of_all_cells_V": {"mean": -0.185, "standard_error": 0.071, "cells": 127, "mean_from_the_stack_with_no_layer": 0.226}, "r2SCAN": {"vacuum_step_hafnia_less_silica_eV": -1.746, "slab_gap_eV": 2.275, "highest_filled_state_shares": {"Si": 0.01, "O": 0.95, "Hf": 0.0, "Nb": 0.0, "In": 0.04}, "lowest_empty_state_shares": {"Si": 0.0, "O": 0.32, "Hf": 0.05, "Nb": 0.63, "In": 0.0}, "threshold_shift_V": 0.398, "largest_force_left_eV_per_angstrom": 0.07, "dopants": {"In": {"effective_coordination_number": 4.46, "oxygen_bond_angstrom": 2.1, "share_of_its_oxygens_on_Si": 0.29, "share_of_its_oxygens_on_Hf": 0.33}, "Nb": {"effective_coordination_number": 4.7, "oxygen_bond_angstrom": 1.914, "share_of_its_oxygens_on_Si": 0.12, "share_of_its_oxygens_on_Hf": 0.48}}, "Si_O_Si_bridges": 44, "oxygens_on_one_Si": 8, "O_O_bonds": 0}, "structure_from_the_learned_potentials": {"cell_angstrom": [10.5, 10.5, 31.0], "elements": "Si O Si Si Si O O O O Si O O Si O O O O O Si O O Si O O Si Si O Si O Si O O O O Si O O Si O Si O O O Si Si O Si Si Si O Si O O O Si O O O O O O O O Si O O O O O Si O O O Hf Hf Hf Hf Hf Hf O Hf O Hf O O O O O Hf Hf O O O O Hf O O O Hf O O O O O Hf O O O O Hf Hf Hf Hf O O O O O O O O Hf O Hf O O O Hf O O O O Hf O O O O Hf O Hf O O Hf O Nb O In O In O O Nb O In O O O O Nb O O O O O Nb O O O O O Nb O In O O In O O Nb In", "tags": "111101100011101111100011001001100010010001111001001111000110010000110111121221211111212122211222211112121211212212112211112112211122112222221222111111111111111111111111111111111111", "positions_angstrom": [[8.78, 8.625, 11.43], [9.482, 10.02, 11.739], [6.509, 8.107, 13.009], [2.288, 7.295, 9.675], [8.864, 7.868, 6.511], [10.197, 2.101, 12.003], [1.579, 6.004, 10.381], [5.533, 2.681, 6.848], [7.373, 4.471, 6.208], [2.384, 2.802, 9.064], [3.107, 7.673, 15.476], [9.317, 4.059, 10.501], [4.98, 5.667, 11.995], [10.433, 10.126, 8.739], [4.017, 9.962, 10.651], [8.818, 1.272, 9.947], [9.614, 7.606, 10.445], [3.405, 1.837, 9.846], [8.225, 7.418, 9.536], [9.747, 3.645, 5.559], [7.304, 3.575, 8.652], [9.928, 2.061, 5.94], [7.904, 4.198, 19.435], [6.391, 7.578, 14.529], [4.35, 5.27, 8.968], [6.373, 3.944, 7.359], [2.305, 8.288, 10.967], [0.784, 9.171, 7.727], [3.167, 4.187, 8.849], [1.786, 5.728, 11.971], [1.006, 4.296, 12.176], [6.188, 0.344, 5.83], [8.029, 0.079, 7.675], [1.421, 7.861, 8.412], [0.158, 3.405, 11.131], [2.064, 2.247, 7.6], [4.922, 0.519, 8.182], [6.17, 0.765, 12.191], [10.311, 8.581, 6.59], [8.949, 4.845, 6.341], [3.718, 6.763, 9.048], [1.528, 9.739, 14.927], [6.306, 9.699, 12.728], [8.493, 4.541, 9.209], [4.55, 0.708, 9.771], [1.906, 10.106, 7.044], [2.13, 1.106, 6.467], [9.012, 1.068, 11.554], [5.07, 1.144, 6.682], [5.334, 5.141, 7.7], [2.901, 9.582, 11.788], [3.536, 9.149, 13.286], [5.873, 1.078, 10.623], [7.737, 5.901, 9.676], [7.746, 10.481, 6.069], [3.649, 1.097, 5.884], [9.071, 6.394, 5.836], [5.068, 5.08, 10.454], [5.801, 4.849, 13.126], [9.815, 1.931, 7.568], [0.899, 1.515, 5.469], [5.13, 1.433, 13.208], [9.45, 4.824, 7.898], [9.256, 0.728, 8.507], [8.181, 7.773, 7.996], [7.981, 8.925, 5.629], [3.358, 5.682, 12.354], [7.656, 1.406, 12.325], [8.751, 1.072, 5.352], [3.016, 9.194, 14.85], [7.484, 8.622, 10.375], [1.031, 2.942, 9.879], [1.793, 0.981, 21.901], [7.023, 9.108, 25.219], [5.121, 7.539, 19.747], [8.773, 6.524, 24.12], [5.271, 1.273, 24.117], [3.562, 4.859, 21.561], [5.271, 6.522, 24.121], [0.974, 6.743, 12.976], [7.059, 5.047, 21.424], [10.5, 3.538, 19.918], [7.155, 0.012, 18.118], [7.949, 2.009, 17.948], [1.77, 10.403, 25.588], [3.447, 3.285, 20.183], [0.026, 5.116, 23.641], [1.792, 6.218, 22.0], [0.022, 9.111, 25.22], [1.771, 6.523, 24.124], [0.019, 10.365, 23.636], [10.412, 1.037, 20.034], [1.708, 3.726, 21.755], [3.52, 10.36, 23.634], [0.022, 3.859, 25.222], [7.023, 2.386, 23.83], [1.77, 2.709, 25.645], [5.266, 6.094, 21.994], [8.795, 7.629, 20.273], [5.184, 1.142, 18.146], [8.706, 3.704, 21.779], [8.773, 7.96, 25.647], [0.006, 6.228, 20.121], [5.271, 10.401, 25.59], [7.066, 10.204, 21.503], [0.023, 7.641, 23.83], [6.926, 6.639, 20.046], [5.887, 2.801, 15.909], [8.77, 10.402, 25.594], [3.518, 10.042, 21.535], [8.773, 1.273, 24.119], [3.522, 9.109, 25.218], [0.018, 10.149, 21.515], [1.772, 7.963, 25.648], [5.129, 0.998, 21.868], [8.737, 6.278, 21.945], [7.024, 10.359, 23.634], [3.521, 7.635, 23.832], [5.328, 8.959, 21.323], [9.486, 0.788, 14.203], [3.319, 8.817, 19.715], [8.799, 2.393, 20.222], [0.022, 2.393, 23.827], [1.598, 2.298, 20.211], [8.798, 9.002, 21.829], [7.023, 7.636, 23.831], [8.769, 5.151, 25.591], [1.722, 7.442, 20.332], [8.74, 1.037, 21.942], [10.243, 3.919, 17.113], [5.272, 2.709, 25.644], [3.518, 5.108, 23.638], [10.492, 4.826, 21.572], [5.588, 3.592, 21.332], [7.02, 5.11, 23.636], [3.521, 2.386, 23.83], [5.27, 5.15, 25.594], [3.521, 3.858, 25.221], [8.774, 2.71, 25.647], [1.769, 1.275, 24.116], [4.505, 6.771, 17.826], [5.272, 7.96, 25.644], [7.022, 3.857, 25.219], [1.772, 5.152, 25.6], [2.96, 6.465, 16.934], [1.79, 8.925, 21.773], [0.953, 0.891, 13.79], [9.927, 8.085, 15.582], [0.138, 8.732, 17.674], [6.869, 10.384, 16.083], [3.436, 0.808, 19.854], [6.724, 3.355, 17.427], [3.05, 4.582, 16.851], [5.405, 0.952, 15.124], [1.105, 5.698, 15.714], [5.39, 9.122, 18.339], [3.491, 6.277, 20.13], [9.066, 7.293, 18.221], [5.014, 2.208, 20.039], [3.963, 10.138, 15.911], [1.552, 2.424, 15.148], [7.581, 9.276, 19.704], [6.939, 1.248, 20.079], [0.095, 8.786, 19.904], [3.743, 10.168, 18.148], [1.86, 2.368, 18.127], [9.048, 10.03, 17.46], [5.586, 7.203, 12.016], [9.011, 5.515, 14.369], [8.187, 7.941, 12.778], [10.469, 6.566, 14.588], [1.657, 7.152, 18.122], [9.17, 5.292, 18.113], [5.444, 3.608, 18.731], [1.877, 0.269, 12.076], [6.936, 5.577, 14.657], [1.996, 9.888, 17.733], [7.398, 4.979, 16.677], [1.47, 3.43, 16.664], [8.779, 9.9, 15.376]]}, "structure_after_r2SCAN": {"cell_angstrom": [10.5, 10.5, 31.0], "elements": "Si O Si Si Si O O O O Si O O Si O O O O O Si O O Si O O Si Si O Si O Si O O O O Si O O Si O Si O O O Si Si O Si Si Si O Si O O O Si O O O O O O O O Si O O O O O Si O O O Hf Hf Hf Hf Hf Hf O Hf O Hf O O O O O Hf Hf O O O O Hf O O O Hf O O O O O Hf O O O O Hf Hf Hf Hf O O O O O O O O Hf O Hf O O O Hf O O O O Hf O O O O Hf O Hf O O Hf O Nb O In O In O O Nb O In O O O O Nb O O O O O Nb O O O O O Nb O In O O In O O Nb In", "tags": "111101100011101111100011001001100010010001111001001111000110010000110111121221211111212122211222211112121211212212112211112112211122112222221222111111111111111111111111111111111111", "positions_angstrom": [[8.82, 8.641, 11.344], [9.46, 10.061, 11.65], [6.555, 8.068, 12.873], [2.266, 7.241, 9.632], [8.864, 7.868, 6.511], [10.122, 2.071, 12.025], [1.536, 5.929, 10.269], [5.533, 2.681, 6.848], [7.373, 4.471, 6.208], [2.384, 2.802, 9.064], [3.011, 7.272, 15.234], [9.326, 4.033, 10.494], [4.911, 5.63, 11.951], [10.433, 10.126, 8.739], [3.956, 9.925, 10.581], [8.764, 1.306, 9.913], [9.644, 7.624, 10.367], [3.411, 1.844, 9.852], [8.228, 7.391, 9.515], [9.747, 3.645, 5.559], [7.304, 3.575, 8.652], [9.928, 2.061, 5.94], [7.484, 3.85, 19.095], [6.569, 7.614, 14.443], [4.35, 5.27, 8.968], [6.373, 3.944, 7.359], [2.278, 8.201, 10.925], [0.784, 9.171, 7.727], [3.167, 4.187, 8.849], [1.728, 5.698, 11.865], [1.01, 4.253, 12.15], [6.188, 0.344, 5.83], [8.029, 0.079, 7.675], [1.421, 7.861, 8.412], [0.145, 3.344, 11.139], [2.064, 2.247, 7.6], [4.922, 0.519, 8.182], [6.122, 0.724, 12.138], [10.311, 8.581, 6.59], [8.949, 4.845, 6.341], [3.718, 6.763, 9.048], [1.233, 9.089, 14.56], [6.33, 9.654, 12.652], [8.502, 4.524, 9.207], [4.522, 0.689, 9.749], [1.906, 10.106, 7.044], [2.13, 1.106, 6.467], [8.923, 1.099, 11.51], [5.07, 1.144, 6.682], [5.334, 5.141, 7.7], [2.858, 9.503, 11.715], [3.519, 8.977, 13.165], [5.875, 1.003, 10.564], [7.749, 5.882, 9.698], [7.746, 10.481, 6.069], [3.649, 1.097, 5.884], [9.071, 6.394, 5.836], [5.071, 5.045, 10.432], [5.638, 4.798, 13.12], [9.815, 1.931, 7.568], [0.899, 1.515, 5.469], [4.952, 1.31, 13.042], [9.45, 4.824, 7.898], [9.256, 0.728, 8.507], [8.181, 7.773, 7.996], [7.981, 8.925, 5.629], [3.297, 5.72, 12.263], [7.581, 1.42, 12.307], [8.751, 1.072, 5.352], [2.785, 8.775, 14.623], [7.483, 8.596, 10.352], [1.028, 2.88, 9.893], [1.262, 0.554, 21.538], [6.492, 8.689, 24.84], [4.598, 7.074, 19.51], [8.242, 6.105, 23.741], [4.739, 0.854, 23.738], [3.072, 4.392, 21.19], [4.74, 6.103, 23.742], [0.846, 6.725, 12.771], [6.558, 4.616, 21.045], [9.992, 3.108, 19.536], [6.648, -0.375, 17.796], [7.504, 1.634, 17.713], [1.238, 9.984, 25.209], [2.931, 2.858, 19.783], [-0.505, 4.697, 23.262], [1.227, 5.795, 21.641], [-0.509, 8.692, 24.84], [1.24, 6.104, 23.745], [-0.513, 9.946, 23.256], [9.896, 0.603, 19.665], [1.202, 3.295, 21.38], [2.988, 9.941, 23.254], [-0.509, 3.44, 24.842], [6.492, 1.966, 23.45], [1.238, 2.29, 25.266], [4.742, 5.747, 21.584], [8.258, 7.216, 19.893], [4.6, 0.774, 17.855], [8.183, 3.268, 21.42], [8.242, 7.541, 25.268], [-0.474, 5.749, 19.708], [4.74, 9.982, 25.211], [6.566, 9.772, 21.149], [-0.508, 7.222, 23.45], [6.429, 6.221, 19.697], [5.479, 2.572, 15.737], [8.238, 9.983, 25.215], [2.978, 9.607, 21.186], [8.242, 0.854, 23.74], [2.991, 8.69, 24.839], [-0.502, 9.715, 21.155], [1.24, 7.544, 25.269], [4.572, 0.628, 21.496], [8.246, 5.849, 21.561], [6.492, 9.94, 23.255], [2.99, 7.216, 23.453], [4.817, 8.579, 21.02], [9.193, 0.327, 14.263], [2.813, 8.361, 19.419], [8.292, 1.953, 19.845], [-0.51, 1.974, 23.448], [1.084, 1.865, 19.844], [8.288, 8.567, 21.486], [6.491, 7.216, 23.451], [8.237, 4.732, 25.212], [1.215, 7.01, 19.986], [8.23, 0.609, 21.568], [9.9, 3.574, 16.681], [4.74, 2.29, 25.265], [2.987, 4.689, 23.259], [9.977, 4.389, 21.209], [5.013, 3.235, 21.021], [6.488, 4.69, 23.257], [2.99, 1.967, 23.451], [4.738, 4.731, 25.214], [2.989, 3.438, 24.842], [8.242, 2.291, 25.268], [1.238, 0.856, 23.737], [4.141, 6.316, 17.6], [4.741, 7.541, 25.265], [6.491, 3.438, 24.84], [1.24, 4.733, 25.221], [2.608, 6.043, 16.66], [1.264, 8.496, 21.442], [0.608, 0.392, 13.706], [9.575, 7.694, 15.375], [-0.348, 8.375, 17.36], [6.332, 10.135, 15.809], [2.895, 0.374, 19.53], [6.393, 3.101, 17.209], [2.695, 4.154, 16.659], [4.869, 0.771, 14.963], [0.901, 5.366, 15.361], [4.879, 8.736, 18.068], [2.948, 5.806, 19.788], [8.619, 6.892, 17.892], [4.482, 1.759, 19.704], [3.512, 9.845, 15.718], [1.373, 1.98, 14.88], [7.072, 8.859, 19.376], [6.404, 0.83, 19.755], [-0.402, 8.351, 19.569], [3.248, 9.749, 17.839], [1.389, 1.923, 17.793], [8.469, 9.577, 17.152], [5.606, 7.135, 11.974], [8.844, 5.271, 13.956], [8.245, 7.929, 12.687], [10.274, 6.335, 14.299], [1.258, 6.73, 17.774], [8.952, 4.891, 17.872], [5.065, 3.19, 18.48], [1.809, 0.143, 12.057], [6.871, 5.488, 14.558], [1.492, 9.467, 17.434], [7.14, 4.712, 16.462], [1.138, 3.03, 16.34], [8.142, 9.346, 15.052]]}, "run_times": ["melt and quench of 2 cells with the learned potential PET-MAD, 64 runs (180 atoms): 2,372 to 5,645 s each on 4 vCPUs (AMD EPYC, Intel Xeon).", "r²SCAN relaxation, 128 runs (180 atoms): 135 to 1,018 s each on 16 vCPUs (AMD EPYC, Intel Xeon).", "HSE06 single point, 4 runs (180 atoms): 771 to 895 s each on 16 vCPUs (AMD EPYC)."]}